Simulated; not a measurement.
{"formula": "NiRh4Pd", "space_group": "P4/mmm", "property": "magnetocrystalline anisotropy and orbital moments", "method": {"name": "r²SCAN with spin–orbit coupling, in the projected form, by second variation, summed by tetrahedra", "program": "dft", "known_error": "On 20 ferromagnetic metals in our tests, given their measured structures and orders, it had the measured easy direction for 16 and the anisotropy constant within a factor of two for 10, but another order can reverse its sign. r²SCAN has no unique form for spins that can tilt. On 60 random magnets with small cells, in the DFT code but with smearing, older PAW data and coarser k-meshes, the spin–orbit part in its multicollinear form, which we trust less, differed from the projected form's by a median of 21%, and had the other sign for 6. In the projected form, second variation came within 10% of self-consistent runs for 56 of the 58 of those that had both."}, "notes": ["The anisotropy is for 0 K, and includes the dipolar energy. We haven't tested the orbital moments against measurements.", "An element's sites are numbered as they come in the structure.", "The remaining notes are on the crystal's structure and ground state.", "r²SCAN can give a metal moments that are too large, or that the real one lacks, and can choose the wrong order."], "caution": "The crystal's structure or ground state is in some doubt; see the notes after the results.", "structure": {"cell": {"a": 2.684, "c": 11.266}, "sites": [["Ni", "1a", 0, 0, 0], ["Rh", "2g", 0, 0, 0.3225], ["Rh", "2h", 0.5, 0.5, 0.1572], ["Pd", "1d", 0.5, 0.5, 0.5]], "relaxed_in": "r²SCAN", "starting_structure": "a calculated one from the Alexandria database"}, "values": {"anisotropy_constant_MJ_per_m3": -0.66, "anisotropy_energy_meV_per_magnetic_atom": -0.11, "easy_plane_at_right_angles_to": "c", "direction_is_clear_of_the_k_point_error": true, "field_that_turns_it_out_of_the_plane_T": 3.3, "spin_magnetisation_T": 0.51, "orbital_moments_μB": {"spins along c": {"Ni": 0.077, "Rh1": 0.03, "Rh2": 0.037, "Pd": 0.031}, "spins along [110]": {"Ni": 0.06, "Rh1": 0.025, "Rh2": 0.041, "Pd": 0.02}}}, "ground_state": {"method": "r²SCAN", "program": "dft", "energy_above_hull_meV_per_atom": 71, "magnetic_order": "ferromagnetic", "kind_of_order_is_decided_in_this_method": false}, "notes_on_the_results": {"notes": ["Spin–orbit coupling is added to the collinear state by second variation. In r²SCAN the spin moments within atomic spheres are Ni 0.98, Rh1 0.51, Rh2 0.68, Pd 0.29 μB. The magnetic atoms are taken to be those of Ni and Rh2.", "The spins lie in the plane at right angles to c. Along c they cost 0.112 meV per magnetic atom more, so K = −0.66 MJ/m³, to within about 0.09 from the k-points and how they are summed.", "In meV per magnetic atom, the energy along [110] less that along c is made of −0.081 from spin–orbit coupling in second variation with smearing, −0.029 from removing the smearing and −0.002 from the dipolar fields between the atoms (without a sample's shape). Half the change in each element's spin–orbit energy is Ni −0.070, Rh +0.072, Pd −0.082. That splits what two elements cause together equally between them, and would add up to the first part if second order were exact.", "Orbital moments are means over a site's atoms, projected on orthogonalised (Löwdin) atomic orbitals, in second variation, and positive where parallel to the atom's spin.", "As a magnet it has no easy axis, and so no magnetic hardness.", "The dipolar part is summed over the spin density of the run without spin–orbit coupling. It leaves out each atom's field on itself, taking an atom to be all the points that lie nearest to it.", "In its projected form, r²SCAN sees the spin density only along the direction that is being tested, so a tilt of the spins away from that direction has no exchange field.", "The finest k-mesh has 17,496 points. The directions' energies are summed on it by tetrahedra, which have no smearing but converge more slowly with the k-mesh. The density, the spin and orbital moments and the elements' shares have a Gaussian smearing of 0.1 eV. The PAW data and the cutoff, of 528 eV, are the defaults of the DFT code.", "The remaining notes are on the crystal's structure and ground state.", "The magnetic order is undecided, since the lowest states are too close to rank with confidence."]}, "run_times": {"this_property": ["r²SCAN single point (6 atoms, 648 k-points, spin-polarised): 20 s on 4 vCPUs (Intel Xeon).", "NumPy and SciPy, dipolar sum over the spin density: 2 s on 4 vCPUs (Intel Xeon).", "r²SCAN single point with force-theorem magnetic anisotropy, continued from the converged state, 2 runs (6 atoms, 648 k-points, spin-polarised): 2.0 min (5,184-point k-mesh for the non-self-consistent bands) and 5.1 min (17,496-point k-mesh for the non-self-consistent bands) on 4 vCPUs (Intel Xeon).", "Together these used 30 vCPU-minutes."]}}